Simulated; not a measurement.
{"formula": "Zr3Ru2Ag", "space_group": "P4/mmm", "property": "electric field gradients and quadrupole couplings", "method": {"name": "r²SCAN", "program": "dft", "known_error": "In our tests on 74 crystals, 83 quadrupole couplings of various elements lay typically 10% from the measured ones, and within 25% four times in five, though small ones can be far off."}, "notes": ["The gradients are for atoms at rest. Vzz is the tensor's principal value of largest size. A coupling is the size of eQVzz/h, for the isotope's tabulated quadrupole moment Q (Stone, IAEA, INDC(NDS)-0833, 2021). A site's number counts its element's sites in the structure's order."], "caution": "Some of these results are doubtful; see the notes after them.", "values": {"sites": {"Zr1": {"Vzz_1e21_V_per_m2": -0.7, "asymmetry": 0.0, "isotope": "91Zr", "quadrupole_coupling_size_MHz": 2.97, "highest_NQR_line_MHz": 0.892}, "Zr2": {"Vzz_1e21_V_per_m2": null}, "Ru": {"Vzz_1e21_V_per_m2": -0.74, "asymmetry": 0.0, "Vzz_axis": "along c", "isotope": "101Ru", "quadrupole_coupling_size_MHz": 8.23, "highest_NQR_line_MHz": 2.47}, "Ag": {"Vzz_1e21_V_per_m2": 3.53, "asymmetry": 0.0}}}, "structure": {"cell": {"a": 3.247, "c": 10.405}, "sites": [["Zr", "1a", 0, 0, 0], ["Zr", "2g", 0, 0, 0.3144], ["Ru", "2h", 0.5, 0.5, 0.1591], ["Ag", "1d", 0.5, 0.5, 0.5]], "relaxed_in": "r²SCAN", "starting_structure": "a calculated one from the Alexandria database"}, "ground_state": {"method": "r²SCAN", "program": "dft", "energy_above_hull_meV_per_atom": 61, "magnetic_order": "none"}, "notes_on_the_results": {"notes": ["In 10²¹ V/m², Vzz comes out as −0.2 (asymmetry 0.00) at Zr2. That isn't given as a value, since it changes much with the k-points.", "At Ru, a coarser mesh of k-points changes the gradient by 14%.", "By Löwdin's projections, Ru's d orbitals hold 7.42 electrons, and dxy + dx²−y² − (dxz + dyz)/2 − dz² is −0.04, with z along the axis of Vzz. These counts move charge from anions to cations, so they compare only between sites with like neighbours, and to about 0.03 electron. A positive imbalance makes Vzz more positive, but uneven p orbitals, which aren't counted, often outweigh it.", "At Zr1 and Ag, a coarser mesh of k-points may change the gradient by up to a quarter, or by 0.04 × 10²¹ V/m² where it is small."]}, "run_times": {"this_property": ["r²SCAN single point with electric field gradients (6 atoms, 3,610 k-points): 14 s on 16 vCPUs (AMD EPYC).", "r²SCAN single point with electric field gradients (6 atoms, 1,734 k-points): 21 s on 4 vCPUs (AMD EPYC).", "r²SCAN single point (6 atoms, 768 k-points): 17 s on 4 vCPUs (AMD EPYC).", "Together these used 6.3 vCPU-minutes."]}}